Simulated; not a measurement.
{"formula": "CsKSiSe2S", "space_group": "C2/m", "property": "electric field gradients and quadrupole couplings", "method": {"name": "r²SCAN+rVV10", "program": "dft", "known_error": "In our tests on 74 crystals, 83 quadrupole couplings of various elements lay typically 10% from the measured ones, and within 25% four times in five, though small ones can be far off."}, "notes": ["The gradients are for atoms at rest. Vzz is the tensor's principal value of largest size. A coupling is the size of eQVzz/h, for the isotope's tabulated quadrupole moment Q (Stone, IAEA, INDC(NDS)-0833, 2021). A site's number counts its element's sites in the structure's order.", "The remaining notes are on the crystal's structure and ground state.", "The gap in r²SCAN+rVV10 is typically 20 to 30% too narrow, by our tests."], "caution": "Some of these results are doubtful; see the notes after them.", "structure": {"cell": {"a": 13.846, "b": 7.025, "c": 10.1, "beta": 128.46}, "sites": [["Cs", "4i", 0.209, 0, 0.8227], ["K", "4i", 0.4182, 0, 0.642], ["Si", "4i", 0.1167, 0, 0.1797], ["Se", "4i", 0.1152, 0, 0.3975], ["Se", "4i", 0.3029, 0, 0.2469], ["S", "4g", 0, 0.2305, 0]], "relaxed_in": "r²SCAN+rVV10", "starting_structure": "a calculated one from the Open Quantum Materials Database"}, "values": {"sites": {"Cs": {"Vzz_1e21_V_per_m2": 4.64, "asymmetry": 0.92, "isotope": "133Cs", "quadrupole_coupling_size_MHz": 0.385, "highest_NQR_line_MHz": 0.075}, "K": {"Vzz_1e21_V_per_m2": 0.83, "asymmetry": 0.43, "Vzz_axis": "at 44° to its shortest bond (to Se)", "isotope": "39K", "quadrupole_coupling_size_MHz": 1.21, "highest_NQR_line_MHz": 0.625}, "Si": {"Vzz_1e21_V_per_m2": -2.88, "asymmetry": 0.84}, "Se1": {"Vzz_1e21_V_per_m2": 29.8, "asymmetry": 0.21}, "Se2": {"Vzz_1e21_V_per_m2": 30.1, "asymmetry": 0.1}, "S": {"Vzz_1e21_V_per_m2": -12.1, "asymmetry": 0.58, "isotope": "33S", "quadrupole_coupling_size_MHz": 20.4, "highest_NQR_line_MHz": 10.7}}}, "ground_state": {"method": "r²SCAN+rVV10", "program": "dft", "energy_above_hull_meV_per_atom": 5, "magnetic_order": "none"}, "notes_on_the_results": {"notes": ["Where the asymmetry is near 1, Vzz's sign and axis say little."]}, "run_times": {"this_property": ["r²SCAN+rVV10 single point with electric field gradients (12 atoms, 108 k-points): 19 s on 16 vCPUs (Intel Xeon)."]}}